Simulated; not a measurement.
{"formula": "RbKUBr6", "space_group": "P-31c", "property": "electric field gradients and quadrupole couplings", "method": {"name": "r²SCAN+U (U = 1 eV on uranium)", "program": "dft", "known_error": "In our tests on 74 crystals, none a known magnet or with a U, 83 quadrupole couplings lay typically 10% from the measured ones, but small ones can be far off, and in four salts with nearly degenerate d orbitals Fe's Mössbauer splittings were mostly 1.6 to 3 times too large."}, "notes": ["The gradients are for atoms at rest. Vzz is the tensor's principal value of largest size. A coupling is the size of eQVzz/h, for the isotope's tabulated quadrupole moment Q (Stone, IAEA, INDC(NDS)-0833, 2021).", "Spin–orbit coupling is left out, which can move the gradients at and beside U. In our tests it moved some heavy elements' by next to nothing, and Bi's in Bi₂Se₃ by over half.", "The gradients are those of the magnetic state, whose order, uneven filling of the orbitals or slight distortion can give a site a gradient or an asymmetry that the structure's symmetry forbids. Where it makes a site's atoms differ, the largest is given. An NQR line leaves out the hyperfine field of that order, which would split it.", "The remaining notes are on the crystal's structure and ground state.", "The ground state's moments on uranium are the spins alone, without the orbital moments that spin–orbit coupling brings. The real moments on uranium, and their order, may be quite different, or they may vanish.", "In our tests on UO₂, CeO₂ and CeF₃, the gap in r²SCAN+U was about 1 to 3 eV too narrow (against the measured gaps in Chen and Kaltsoyannis, J. Phys. Chem. C 126, 11426, 2022; Lukens et al., Chemical Science, 2023; and Itoh et al., Journal of Luminescence, 2009).", "With spin–orbit coupling a gap in r²SCAN+U is usually too narrow, so it needn't be nearer the real one than the gap without.", "r²SCAN+U can choose the wrong magnetic order, or give one to a crystal that really has none."], "caution": "The crystal's structure or ground state is in some doubt; see the notes after the results.", "structure": {"cell": {"a": 8.057, "c": 13.664}, "sites": [["Rb", "2b", 0, 0, 0], ["K", "2c", "1/3", "2/3", 0.25], ["U", "2d", "2/3", "1/3", 0.25], ["Br", "12i", 0.0465, 0.3891, 0.6309]], "relaxed_in": "r²SCAN+U (U = 1 eV on uranium)", "starting_structure": "a calculated one from the Alexandria database"}, "values": {"sites": {"Rb": {"Vzz_1e21_V_per_m2": 0.93, "asymmetry": 0.0, "isotope": "87Rb", "quadrupole_coupling_size_MHz": 2.99, "highest_NQR_line_MHz": 1.5}, "K": {"Vzz_1e21_V_per_m2": 0.66, "asymmetry": 0.0, "isotope": "39K", "quadrupole_coupling_size_MHz": 0.956, "highest_NQR_line_MHz": 0.478}, "U": {"Vzz_1e21_V_per_m2": null}, "Br": {"Vzz_1e21_V_per_m2": 9.92, "asymmetry": 0.34, "Vzz_axis": "towards a neighbouring U", "isotope": "79Br", "quadrupole_coupling_size_MHz": 74.0, "highest_NQR_line_MHz": 37.7}}}, "ground_state": {"method": "r²SCAN+U", "program": "dft", "energy_above_hull_meV_per_atom": 27, "magnetic_order": "ferromagnetic", "kind_of_order_is_decided_in_this_method": false}, "notes_on_the_results": {"notes": ["In 10²¹ V/m², Vzz comes out as +7.23 (asymmetry 0.00) at U. That isn't given as a value, since the f shell may be partly filled, and this calculation can't be relied on for which of its orbitals are filled.", "By Löwdin's projections, Br's p orbital along the axis of Vzz holds 1.73 electrons, and the two across it 1.86 each on average. These counts move charge from anions to cations, so they compare only between sites with like neighbours, and to about 0.03 electron. In our tests an imbalance of under 0.2 electron followed the gradient poorly.", "The remaining notes are on the crystal's structure and ground state.", "The magnetic order is undecided, since the lowest states are too close to rank with confidence. The spins lie 8.1 Å or more apart and hardly couple, so they would be paramagnetic at all but the lowest temperatures.", "The electrons with a U may settle in several states, and this is the lowest that a search found in this cell."]}, "run_times": {"this_property": ["r²SCAN+U single point with electric field gradients (18 atoms, 75 k-points, spin-polarised): 24 s on 16 vCPUs (Intel Xeon).", "r²SCAN+U single point (18 atoms, 75 k-points, spin-polarised): 66 s on 16 vCPUs (Intel Xeon).", "Together these used 24 vCPU-minutes."]}}